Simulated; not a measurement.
{"formula": "Ca2Sn", "space_group": "Pnma", "property": "quasiparticle band gap", "method": {"name": "G₀W₀ from r²SCAN, without phonons or spin–orbit coupling, but for the values that name the coupling", "program": "dft", "known_error": "In our tests on 16 semiconductors with heavy atoms, none an oxide, G₀W₀ from r²SCAN missed the measured band gap by 0.2 eV on average without spin–orbit coupling, and by 0.13 with it."}, "notes": ["For the gap with spin–orbit coupling, each band edge is moved as the coupling moves it in r²SCAN.", "The DFT code gives the quasiparticle levels, and our own scripts extrapolate them in plane waves and k-points and interpolate them onto a denser mesh of k-points.", "Coordinates of k are in the reciprocal axes of the conventional cell."], "caution": "Some of these results are doubtful; see the notes after them.", "structure": {"cell": {"a": 7.926, "b": 5.067, "c": 9.532}, "sites": [["Ca", "4c", 0.0216, 0.25, 0.1839], ["Ca", "4c", 0.1574, 0.25, 0.5715], ["Sn", "4c", 0.2508, 0.25, 0.8921]], "relaxed_in": "r²SCAN", "starting_structure": "a calculated one from the Materials Project"}, "values": {"band_gap_eV": 0.59, "gap_type": "direct, or nearly so", "valence_top_at": "Γ", "conduction_bottom_at": "Γ", "least_direct_gap_eV": 0.59, "numerical_error_eV": 0.06, "quasiparticle_weight_at_valence_top": 0.73, "quasiparticle_weight_at_conduction_bottom": 0.74, "gap_between_the_same_states_in_r²SCAN_eV": 0.31, "gap_between_the_same_states_with_bare_exchange_eV": 4.2, "band_gap_with_spin_orbit_eV": 0.57, "least_direct_gap_with_spin_orbit_eV": 0.57}, "measured": ["Measured: band gap 0.9 eV (PbCl2 type).", "Measured: band gap 0.9 eV (298 K)."], "ground_state": {"method": "r²SCAN", "program": "dft", "energy_above_hull_meV_per_atom": 0, "band_gap_eV": 0.31, "band_gap_with_spin_orbit_eV": 0.3, "magnetic_order": "none"}, "notes_on_the_results": {"notes": ["Other k-points, in another valley or along a flat band, lie so near an edge in energy that whether the gap is direct is too close to tell. Taken at face value, the conduction band is 0.03 eV higher at the zone-boundary point k = (0, 0.5, 0.5) than at Γ.", "On 32 k-points, with the screening and the empty bands cut off at 100 eV, G₀W₀'s gap is an unconverged 0.55 eV. Extrapolating the mesh, from 16 and 32 points, changes that by +0.01 eV. Extrapolating the basis, by runs with harder PAW files and cutoffs of up to 260 eV on a coarser mesh, and by a remainder that is fitted to higher cutoffs in small cells, changes it by +0.02 eV. The numerical error is about ±0.06 eV, mostly from the basis.", "Spin–orbit coupling changes r²SCAN's gap by under 0.02 eV.", "With the coupling, r²SCAN's least direct gap is 0.29 eV. Its bands are taken not to be inverted, since the states on the gap's two sides don't exchange their weights on the elements."]}, "run_times": {"this_property": ["G₀W₀@r²SCAN quasiparticle energies with their ground state, 3 runs (12 atoms): from 29 s (16 k-points, 937 bands, 100 eV screening cutoff) to 83 s (2 k-points, 3,729 bands, 260 eV screening cutoff) on 16 vCPUs (AMD EPYC), summing to 2.7 min.", "G₀W₀@r²SCAN quasiparticle energies with their ground state, 3 runs (12 atoms, 2 k-points): from 17 s (937 bands, 100 eV screening cutoff) to 80 s (1,927 bands, 165 eV screening cutoff) on 4 vCPUs (AMD EPYC), summing to 2.0 min.", "r²SCAN single point with band energies, 2 runs (12 atoms): 11 s (60 k-points, bands at 7 k-points) and 14 s (54 k-points, bands at 9 k-points) on 4 vCPUs (AMD EPYC).", "r²SCAN+SOC single point with band energies, 2 runs (12 atoms, 54 k-points): 18 s (bands at 9 k-points) and 21 s (with a search for the band edges over many further k-points) on 16 vCPUs (AMD EPYC).", "Together these used 64 vCPU-minutes."]}}